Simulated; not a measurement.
{"formula": "AgIr(SO4)2", "space_group": "C2/m", "property": "Seebeck coefficient against doping and temperature", "of": {"carriers": "electrons"}, "method": {"name": "Boltzmann equation at a constant relaxation time, on r²SCAN's bands with spin–orbit coupling", "program": "The DFT code and BoltzTraP2 26.3.1", "known_error": "In our only tests with gaps over 1 eV in r²SCAN, on three oxides and TiCoSb, whose gaps reach 2.2 eV, it fell short of all 14 measured coefficients, typically by a third."}, "notes": ["BoltzTraP2 interpolated the bands from 583 k-points that symmetry leaves distinct, and misses further points near the edges by about 1 meV.", "Each mass is that of one parabolic band with as many electrons and the same conductivity or Seebeck coefficient.", "While one sign of carrier conducts, the coefficient depends on how the relaxation time changes with energy, and not on its length. The second set of values has scattering in proportion to the density of states, which in doped crystals missed measurements by more, nearly always falling short, and sometimes had the wrong sign.", "Doping only moves the Fermi level in the static crystal's bands, which is crude at 10²¹ per cm³. Phonon drag and polarons are left out, and whether the crystal can be so doped or so heated isn't calculated.", "The remaining notes are on the crystal's structure and ground state.", "r²SCAN puts Cu's and Ag's filled d levels too high, so such a compound's gap is typically 0.8 to 1.5 eV too narrow, and can close."], "caution": "Some of these results are doubtful; see the notes after them.", "structure": {"cell": {"a": 7.971, "b": 5.164, "c": 7.334, "beta": 93.21}, "sites": [["Ag", "2a", 0, 0, 0], ["Ir", "2c", 0, 0, 0.5], ["S", "4i", 0.3666, 0, 0.7143], ["O", "4i", 0.2544, 0, 0.5464], ["O", "4i", 0.2884, 0, 0.8865], ["O", "8j", 0.0209, 0.2643, 0.2932]], "relaxed_in": "r²SCAN", "starting_structure": "a calculated one, made by putting other elements into a structure from the Materials Project or the Crystallography Open Database and relaxing it with the learned potential PET-OMat"}, "values": {"net_doping_per_cm3": [1e+18, 1e+19, 1e+20, 1e+21], "seebeck_coefficient_microvolt_per_K": {"300 K": [-737, -538, -340, -143], "600 K": [-787, -588, -390, -189], "900 K": [-808, -610, -411, -209]}, "seebeck_coefficient_with_scattering_by_density_of_states_microvolt_per_K": {"300 K": [-735, -537, -341, -154], "600 K": [-788, -590, -391, -189], "900 K": [-806, -608, -409, -207]}, "seebeck_coefficient_by_axis_microvolt_per_K": {"best conducting": {"300 K": [-738, -540, -342, -142], "600 K": [-785, -586, -388, -186], "900 K": [-805, -606, -408, -206]}, "second": {"300 K": [-703, -505, -308, -140], "600 K": [-816, -618, -420, -233], "900 K": [-853, -655, -456, -258]}, "third": {"300 K": [-732, -534, -339, -179], "600 K": [-829, -631, -433, -236], "900 K": [-846, -648, -449, -246]}}, "conductivity_over_relaxation_time_1e18_per_ohm_m_s": {"300 K": [0.014, 0.14, 1.4, 13], "600 K": [0.013, 0.13, 1.3, 13], "900 K": [0.012, 0.12, 1.2, 12]}, "conductivity_over_relaxation_time_by_axis_1e18_per_ohm_m_s": {"best conducting": {"300 K": [0.039, 0.39, 3.9, 38], "600 K": [0.037, 0.37, 3.7, 36], "900 K": [0.034, 0.34, 3.4, 33]}, "second": {"300 K": [0.0017, 0.017, 0.17, 1.3], "600 K": [0.0016, 0.016, 0.16, 1.6], "900 K": [0.0018, 0.018, 0.18, 1.9]}, "third": {"300 K": [0.00048, 0.0048, 0.047, 0.43], "600 K": [0.00057, 0.0057, 0.057, 0.61], "900 K": [0.00064, 0.0064, 0.064, 0.67]}}, "fermi_level_above_the_conduction_band_bottom_eV": {"300 K": [-0.16, -0.1, -0.04, 0.03], "600 K": [-0.37, -0.25, -0.13, 0.01], "900 K": [-0.59, -0.41, -0.23, -0.03]}, "conductivity_mass_in_electron_masses": {"300 K": [2.0, 2.0, 2.1, 2.1], "600 K": [2.2, 2.2, 2.2, 2.2], "900 K": [2.3, 2.3, 2.3, 2.4]}, "seebeck_mass_in_electron_masses": {"300 K": [6.6, 6.6, 6.5, 5.7], "600 K": [4.8, 4.8, 4.8, 4.4], "900 K": [3.8, 3.8, 3.8, 3.5]}, "highest_power_factor_over_relaxation_time_1e10_W_per_m_K2_s": {"300 K": 28, "600 K": 46, "900 K": 52}, "doping_at_that_power_factor_per_cm3": {"300 K": 7e+20, "600 K": 1e+21, "900 K": 1e+21}, "seebeck_coefficient_at_that_power_factor_microvolt_per_K": {"300 K": -176, "600 K": -189, "900 K": -209}, "gap_of_these_bands_eV": 2.17}, "ground_state": {"method": "r²SCAN", "program": "dft", "energy_above_hull_meV_per_atom": 0, "magnetic_order": "none"}, "notes_on_the_results": {"notes": ["The bands have a gap of 2.17 eV, against a gap of 2.18 eV without spin–orbit coupling.", "Within 0.3 eV of their bottom, the conduction bands have minima at the zone-boundary point k = (0.5, 0.5, −0.5) (2 valleys) and at a point near k = (0.4, 0, 0.35) (2 valleys, 0.07 eV higher). Here k is in the reciprocal axes of the conventional cell. Valleys with a barrier of under 15 meV between them count as one.", "The values without an axis are for grains of all orientations side by side. In so low a symmetry the axes are the conductivity's principal ones, which are found anew at each doping and temperature. It can conduct under 5% as well along the second and along the third as it does at best, so the coefficient there is of little use.", "The highest power factor is sought among the dopings of 10¹⁷ to 10²¹ per cm³ that give the coefficient the carriers' own sign, and leave the Fermi level within 0.5 eV of the gap. At 600 and 900 K it is still rising at one of those limits."]}, "run_times": {"this_property": ["r²SCAN+SOC single point with band energies, 3 runs (12 atoms, 64 k-points): from 15 s (bands at 82 k-points) to 51 s (bands at 293 k-points) on 16 vCPUs (AMD EPYC), summing to 97 s.", "BoltzTraP2, band interpolation and Boltzmann transport (12 atoms, 7 bands, 583 irreducible k-points): 10 s on 4 vCPUs (AMD EPYC).", "BoltzTraP2, band interpolation and search for valleys (12 atoms, 7 bands, 583 irreducible k-points): 4 s on 4 vCPUs (Intel Xeon).", "Together these used 27 vCPU-minutes."]}}